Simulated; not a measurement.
{"series": "The ions of MH(iPr)3, in the gas", "what_changes": "the central atom, M", "about": "These values are gathered from the members' own records, and the series may have further members that aren't given here. A pair of members is compared in the methods that have both. The methods disagree on it if two put it in opposite orders, each by more than any stated margin, and it's otherwise too close to tell if one is within that margin. Signs are counted likewise. A percentage is null where the mean size is within the margin. Agreement between methods doesn't show that they're right.", "quantities": [{"quantity": "the vertical ionisation energy, in eV", "methods_and_checks": ["Single points in PySCF, in a triple-zeta basis with diffuse functions (quadruple zeta for CCSD(T)), on ωB97X-D3(BJ) structures, with a shared spin–orbit shift and, unless the value is vertical, zero-point energy. A member may never have been made. The check that follows covers only the members that are marked as within it. On 24 measured vertical ionisation energies of transition metals' compounds (d⁰ and d¹⁰ halides and oxides, metallocenes and two carbonyls), ωB97M-V is off by a mean of 0.22 eV (2.3%), which passes the limit of 5% that was set beforehand, as do its trends."], "members": [{"member": "TiH(iPr)3", "note": "In the reference determinant of B2GP-PLYP-D3(BJ), TiH(iPr)3⁺ at the neutral's structure is a mixture of spins (⟨S²⟩ is 0.99, against 0.75 for a pure doublet), which makes B2GP-PLYP-D3(BJ) less sure.", "ωB97M-V": 8.31, "PBE0-D3(BJ)": 7.99, "r²SCAN-D4": 7.75, "B2GP-PLYP-D3(BJ)": 8.44}, {"member": "ZrH(iPr)3", "note": "ZrH(iPr)3 has 1 further Zr–C contact at a bonding distance (2.63 Å) and 3 further Zr–H contacts at a bonding distance (2.28, 2.32, 2.35 Å).", "ωB97M-V": 7.81, "PBE0-D3(BJ)": 7.52, "r²SCAN-D4": 7.3, "B2GP-PLYP-D3(BJ)": 7.77}, {"member": "HfH(iPr)3", "ωB97M-V": 8.37, "PBE0-D3(BJ)": 8.01, "r²SCAN-D4": 7.73, "B2GP-PLYP-D3(BJ)": 8.29}], "agreement": {"margin": 0.05, "all methods": {"on_each_member's_sign": {"agree": 3, "disagree": 0}, "on_each_pair's_order": {"agree": 2, "disagree": 1}}, "PBE0-D3(BJ) against ωB97M-V": {"on_each_member's_sign": {"agree": 3, "disagree": 0}, "on_each_pair's_order": {"agree": 2, "disagree": 0, "too_close_to_tell": 1}, "mean_difference": -0.323, "mean_absolute_difference_as_percent_of_the_mean_size": 4.0, "mean_absolute_difference_in_changes_between_members_as_percent_of_their_mean_size": 12.5}, "r²SCAN-D4 against ωB97M-V": {"on_each_member's_sign": {"agree": 3, "disagree": 0}, "on_each_pair's_order": {"agree": 2, "disagree": 0, "too_close_to_tell": 1}, "mean_difference": -0.57, "mean_absolute_difference_as_percent_of_the_mean_size": 7.0, "mean_absolute_difference_in_changes_between_members_as_percent_of_their_mean_size": 23.2}, "B2GP-PLYP-D3(BJ) against ωB97M-V": {"on_each_member's_sign": {"agree": 3, "disagree": 0}, "on_each_pair's_order": {"agree": 2, "disagree": 1}, "mean_difference": 0.00333, "mean_absolute_difference_as_percent_of_the_mean_size": 1.0, "mean_absolute_difference_in_changes_between_members_as_percent_of_their_mean_size": 37.5}}}, {"quantity": "the adiabatic ionisation energy, in eV", "methods_and_checks": ["Single points in PySCF, in a triple-zeta basis with diffuse functions (quadruple zeta for CCSD(T)), on ωB97X-D3(BJ) structures, with a shared spin–orbit shift and, unless the value is vertical, zero-point energy. A member may never have been made. Each ion has the lowest form that any start reached. Other isomers weren't searched for, and may lie lower. The check that follows covers only the members that are marked as within it. On 23 measured adiabatic ionisation energies of transition metals' compounds (small oxides, carbonyls, Cp compounds and three monofluorides), ωB97M-V is off by a mean of 0.22 eV (2.9%), which passes the limit of 5% that was set beforehand, as do its trends."], "members": [{"member": "TiH(iPr)3", "note": "TiH(iPr)3⁺ has 4 new Ti–H contacts at a bonding distance (2.06, 2.13, 2.15, 2.17 Å) and 1 new C–H contact at a bonding distance (1.12 Å). So this value isn't comparable with an intact ion's.", "ωB97M-V": 5.57, "PBE0-D3(BJ)": 5.52, "r²SCAN-D4": 5.7, "B2GP-PLYP-D3(BJ)": 5.75}, {"member": "ZrH(iPr)3", "note": "ZrH(iPr)3 has 1 further Zr–C contact at a bonding distance (2.63 Å) and 3 further Zr–H contacts at a bonding distance (2.28, 2.32, 2.35 Å). ZrH(iPr)3⁺ has 2 new Zr–H contacts at a bonding distance (2.30, 2.31 Å). So this value isn't comparable with an intact ion's.", "ωB97M-V": 6.91, "PBE0-D3(BJ)": 6.76, "r²SCAN-D4": 6.65, "B2GP-PLYP-D3(BJ)": 6.9}, {"member": "HfH(iPr)3", "note": "HfH(iPr)3⁺ has 1 new Hf–C contact at a bonding distance (2.58 Å) and 2 new Hf–H contacts at a bonding distance (2.21, 2.22 Å). So this value isn't comparable with an intact ion's.", "ωB97M-V": 7.34, "PBE0-D3(BJ)": 7.19, "r²SCAN-D4": 7.06, "B2GP-PLYP-D3(BJ)": 7.33}], "agreement": {"margin": 0.05, "all methods": {"on_each_member's_sign": {"agree": 3, "disagree": 0}, "on_each_pair's_order": {"agree": 3, "disagree": 0}}, "PBE0-D3(BJ) against ωB97M-V": {"on_each_member's_sign": {"agree": 3, "disagree": 0}, "on_each_pair's_order": {"agree": 3, "disagree": 0}, "mean_difference": -0.117, "mean_absolute_difference_as_percent_of_the_mean_size": 1.8, "mean_absolute_difference_in_changes_between_members_as_percent_of_their_mean_size": 5.6}, "r²SCAN-D4 against ωB97M-V": {"on_each_member's_sign": {"agree": 3, "disagree": 0}, "on_each_pair's_order": {"agree": 3, "disagree": 0}, "mean_difference": -0.137, "mean_absolute_difference_as_percent_of_the_mean_size": 3.4, "mean_absolute_difference_in_changes_between_members_as_percent_of_their_mean_size": 23.2}, "B2GP-PLYP-D3(BJ) against ωB97M-V": {"on_each_member's_sign": {"agree": 3, "disagree": 0}, "on_each_pair's_order": {"agree": 3, "disagree": 0}, "mean_difference": 0.0533, "mean_absolute_difference_as_percent_of_the_mean_size": 1.0, "mean_absolute_difference_in_changes_between_members_as_percent_of_their_mean_size": 10.7}}}, {"quantity": "the adiabatic electron affinity, in eV", "methods_and_checks": ["Single points in PySCF, in a triple-zeta basis with diffuse functions (quadruple zeta for CCSD(T)), on ωB97X-D3(BJ) structures, with a shared spin–orbit shift and, unless the value is vertical, zero-point energy. A member may never have been made. Each ion has the lowest form that any start reached. Other isomers weren't searched for, and may lie lower. The check that follows covers only the members that are marked as within it. On 36 measured adiabatic electron affinities of transition metals' compounds (mostly oxides and carbonyls, with only two halides), ωB97M-V is off by a mean of 0.20 eV (9.8%), which passes the limit of 12% that was set beforehand, as do its trends."], "members": [{"member": "TiH(iPr)3", "ωB97M-V": 0.99, "PBE0-D3(BJ)": 0.84, "r²SCAN-D4": 0.63, "B2GP-PLYP-D3(BJ)": 0.69}, {"member": "ZrH(iPr)3", "note": "ZrH(iPr)3 has 1 further Zr–C contact at a bonding distance (2.63 Å) and 3 further Zr–H contacts at a bonding distance (2.28, 2.32, 2.35 Å). The methods disagree on the form of ZrH(iPr)3⁻: another is lower in r²SCAN-D4, by up to 0.10 eV.", "ωB97M-V": 0.27, "PBE0-D3(BJ)": 0.17, "r²SCAN-D4": 0.16, "B2GP-PLYP-D3(BJ)": 0.09}, {"member": "HfH(iPr)3", "note": "In ωB97M-V the anion lies above the neutral and a free electron, so it's at best metastable.", "ωB97M-V": -0.14, "PBE0-D3(BJ)": -0.16, "r²SCAN-D4": -0.11, "B2GP-PLYP-D3(BJ)": -0.22}], "agreement": {"margin": 0.05, "all methods": {"on_each_member's_sign": {"agree": 3, "disagree": 0}, "on_each_pair's_order": {"agree": 3, "disagree": 0}}, "PBE0-D3(BJ) against ωB97M-V": {"on_each_member's_sign": {"agree": 3, "disagree": 0}, "on_each_pair's_order": {"agree": 3, "disagree": 0}, "mean_difference": -0.09, "mean_absolute_difference_as_percent_of_the_mean_size": 19.3, "mean_absolute_difference_in_changes_between_members_as_percent_of_their_mean_size": 11.5}, "r²SCAN-D4 against ωB97M-V": {"on_each_member's_sign": {"agree": 3, "disagree": 0}, "on_each_pair's_order": {"agree": 3, "disagree": 0}, "mean_difference": -0.147, "mean_absolute_difference_as_percent_of_the_mean_size": 35.7, "mean_absolute_difference_in_changes_between_members_as_percent_of_their_mean_size": 34.5}, "B2GP-PLYP-D3(BJ) against ωB97M-V": {"on_each_member's_sign": {"agree": 3, "disagree": 0}, "on_each_pair's_order": {"agree": 3, "disagree": 0}, "mean_difference": -0.187, "mean_absolute_difference_as_percent_of_the_mean_size": 40.0, "mean_absolute_difference_in_changes_between_members_as_percent_of_their_mean_size": 19.5}}}, {"quantity": "the peak of the total cross section for ionisation by electrons, in Å²", "methods_and_checks": ["The binary-encounter-Bethe (BEB) model, on PySCF's Hartree–Fock orbitals with its threshold moved to DFT's ionisation energy, or on G₀W₀'s levels from ωB97X-D3(BJ). Both have core potentials beyond Ne. On 1 measured peak cross section of a transition metal's compound, BEB on Hartree–Fock's levels is off by 0.30 Å² (2.0%), but that is too few to judge."], "members": [{"member": "TiH(iPr)3", "BEB on Hartree–Fock's levels": 28.6, "BEB on G₀W₀'s levels": 32.7}, {"member": "ZrH(iPr)3", "note": "ZrH(iPr)3 has 1 further Zr–C contact at a bonding distance (2.63 Å) and 3 further Zr–H contacts at a bonding distance (2.28, 2.32, 2.35 Å).", "BEB on Hartree–Fock's levels": 30.0, "BEB on G₀W₀'s levels": 34.4}, {"member": "HfH(iPr)3", "BEB on Hartree–Fock's levels": 30.4, "BEB on G₀W₀'s levels": 33.7}], "agreement": {"BEB on G₀W₀'s levels against BEB on Hartree–Fock's levels": {"on_each_member's_sign": {"agree": 3, "disagree": 0}, "on_each_pair's_order": {"agree": 2, "disagree": 1}, "mean_difference": 3.93, "mean_absolute_difference_as_percent_of_the_mean_size": 13.3, "mean_absolute_difference_in_changes_between_members_as_percent_of_their_mean_size": 61.1}}}, {"quantity": "the mean static electronic polarisability, in Å³", "methods_and_checks": ["ωB97M-V without its VV10 term, in PySCF, with all electrons in x2c-TZVPPall and diffuse functions. The polarisability is the electronic part alone, from the dipole in small static fields. The check that follows covers only the members that are marked as within it. On 16 measured polarisabilities (of hydrides, halides, three metallocenes and OsO4), ωB97M-V is off by a mean of 0.31 Å³ (3.6%), which passes the limit of 6% that was set beforehand, as do its trends."], "members": [{"member": "TiH(iPr)3", "ωB97M-V": 23.9}, {"member": "ZrH(iPr)3", "note": "ZrH(iPr)3 has 1 further Zr–C contact at a bonding distance (2.63 Å) and 3 further Zr–H contacts at a bonding distance (2.28, 2.32, 2.35 Å).", "ωB97M-V": 24.2}, {"member": "HfH(iPr)3", "ωB97M-V": 23.7}]}]}